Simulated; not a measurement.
{"formula": "Sr4O3F2", "space_group": "C2/m", "property": "electric field gradients and quadrupole couplings", "method": {"name": "r²SCAN", "program": "dft", "known_error": "In our tests on 74 crystals, 83 quadrupole couplings of various elements lay typically 10% from the measured ones, and within 25% four times in five, though small ones can be far off."}, "notes": ["The gradients are for atoms at rest. Vzz is the tensor's principal value of largest size. A coupling is the size of eQVzz/h, for the isotope's tabulated quadrupole moment Q (Stone, IAEA, INDC(NDS)-0833, 2021). A site's number counts its element's sites in the structure's order.", "The remaining notes are on the crystal's structure and ground state.", "The gap in r²SCAN is typically 20 to 30% too narrow, by our tests."], "values": {"sites": {"Sr1": {"Vzz_1e21_V_per_m2": 6.72, "asymmetry": 0.02, "isotope": "87Sr", "quadrupole_coupling_size_MHz": 49.6, "highest_NQR_line_MHz": 8.26}, "Sr2": {"Vzz_1e21_V_per_m2": -2.64, "asymmetry": 0.78, "isotope": "87Sr", "quadrupole_coupling_size_MHz": 19.5, "highest_NQR_line_MHz": 3.08}, "O1": {"Vzz_1e21_V_per_m2": 0.92, "asymmetry": 0.11, "Vzz_axis": "at 21° to its shortest bond (to Sr)", "isotope": "17O", "quadrupole_coupling_size_MHz": 0.568, "highest_NQR_line_MHz": 0.17}, "O2": {"Vzz_1e21_V_per_m2": 1.12, "asymmetry": 0.14, "Vzz_axis": "at 86° to its shortest bond (to Sr)", "isotope": "17O", "quadrupole_coupling_size_MHz": 0.696, "highest_NQR_line_MHz": 0.208}, "F": {"Vzz_1e21_V_per_m2": 0.41, "asymmetry": 0.67}}}, "structure": {"cell": {"a": 12.256, "b": 3.626, "c": 9.265, "beta": 124.14}, "sites": [["Sr", "4i", 0.2321, 0, 0.2953], ["Sr", "4i", 0.4093, 0, 0.1099], ["O", "2a", 0, 0, 0], ["O", "4i", 0.2007, 0, 0.8166], ["F", "4i", 0.3634, 0, 0.62]], "relaxed_in": "r²SCAN", "starting_structure": "a calculated one from the Alexandria database"}, "ground_state": {"method": "r²SCAN", "program": "dft", "energy_above_hull_meV_per_atom": 81, "magnetic_order": "none"}, "notes_on_the_results": {"notes": ["By Löwdin's projections, O1's p orbital along the axis of Vzz holds 1.66 electrons, and the two across it 1.68 each on average; O2's p orbital along the axis of Vzz holds 1.66 electrons, and the two across it 1.68 each on average. These counts move charge from anions to cations, so they compare only between sites with like neighbours, and to about 0.03 electron. In our tests an imbalance of under 0.2 electron followed the gradient poorly."]}, "run_times": {"this_property": ["r²SCAN single point with electric field gradients (9 atoms, 240 k-points): 12 s on 4 vCPUs (AMD EPYC).", "r²SCAN single point (9 atoms, 240 k-points): 15 s on 4 vCPUs (AMD EPYC).", "Together these used 1.8 vCPU-minutes."]}}